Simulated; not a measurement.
{"formula": "Ba3Te2O9", "space_group": "P6_3/mmc", "property": "orbital make-up of the electronic states", "method": {"name": "r²SCAN, with Löwdin's projections of the states", "program": "our DFT code", "known_error": "In our tests on 61 crystals, our DFT code and VASP agreed within 0.05 eV on a centre and 1 point on a share nine times in ten, but another choice of orbitals often changes a share by 10 to 60% of itself, and typically moves a centre by 0.1 eV, or by 0.3 for an early metal's d and 0.7 for a metal's p."}, "notes": ["Our DFT code projects the states on free atoms' orbitals, made orthogonal by Löwdin's method, and our own script averages over energy, so counts and shares are approximate.", "A shell's centre is the mean energy of the middle 80% of its filled states, over all its element's atoms, and its marks are the means around their 10% and 90% points. Its count includes its share of the bonds, so a formally empty shell has one too.", "What a shell has below the lowest energy that is counted, as in the 2s bands of N, O and F, is left out, so its count can be short.", "Energies are from the valence-band top, and states are counted down to −12 eV, or −17 for Ba 5p and Te 5s. A shell may have gaps between its marks, so its centre is a mean and needn't be a level. Weight in a distant band can pull a mark far out, and the centre too.", "The shares of the highest filled and the lowest empty state are means over any states that are degenerate with them. Those within 0.3 eV can differ, since a flatter band nearby can outweigh that state.", "The rest of the states lies in shells that aren't named, such as most elements' outer s, or in no orbital, as between the atoms. At the lowest empty state it is so large that the named shells are a poor description. Most metals' empty p shells aren't projected on, so their neighbours' counts and shares take in part of that weight.", "The empty d shell of Ba is projected on for the shares, and not for the counts.", "The d shell of Ba is wide enough to take in part of the neighbours' states, so its weight in the filled states can be too high.", "These states are calculated without spin–orbit coupling, which would split Ba 5p and Te 5p.", "The remaining notes are on the crystal's structure and ground state.", "The gap in r²SCAN is typically 20 to 30% too narrow, by our tests."], "structure": {"cell": {"a": 5.88, "c": 14.359}, "sites": [["Ba", "2c", "1/3", "2/3", 0.25], ["Ba", "4f", "1/3", "2/3", 0.5608], ["Te", "4e", 0, 0, 0.1495], ["O", "6h", 0.8572, 0.7144, 0.25], ["O", "12k", 0.1634, 0.3268, 0.0911]], "relaxed_in": "r²SCAN", "starting_structure": "a measured one from the Crystallography Open Database"}, "values": {"filled_shells": {"Ba 5p": {"electrons_per_atom": 5.9, "centre_eV": -10.41, "lower_mark_eV": -11.0, "upper_mark_eV": -9.3}, "Te 5s": {"electrons_per_atom": 0.7, "centre_eV": -8.8, "lower_mark_eV": -10.1, "upper_mark_eV": -7.9}, "Te 5p": {"electrons_per_atom": 1.3, "centre_eV": -4.71, "lower_mark_eV": -5.6, "upper_mark_eV": -3.7}, "O 2p": {"electrons_per_atom": 5.1, "centre_eV": -1.86, "lower_mark_eV": -5.3, "upper_mark_eV": -0.4}}, "shares_within_0.3_eV_of_the_valence_band_top_percent": {"O 2p": 97, "Ba 5d": 1, "the rest": 2}, "shares_within_0.3_eV_of_the_conduction_band_bottom_percent": {"O 2p": 36, "Te 5s": 24, "Ba 5d": 5, "the rest": 35}, "shares_of_the_highest_filled_state_percent": {"O 2p": 99, "the rest": 1}, "shares_of_the_lowest_empty_state_percent": {"O 2p": 33, "Te 5s": 23, "Ba 5d": 4, "the rest": 40}}, "ground_state": {"method": "r²SCAN", "program": "our DFT code", "energy_above_hull_meV_per_atom": 0, "magnetic_order": "none"}, "notes_on_the_results": {"notes": ["The highest energy at which Ba 5p holds most of the states is −9.77 eV, and the next band begins 0.50 eV above that."]}, "run_times": {"this_property": ["Our DFT code, r²SCAN single point with density of states, 2 runs (28 atoms, 75 k-points, 484-point k-mesh for the density of states): 26 to 27 s each on 16 vCPUs (AMD EPYC).", "Of these, the runs added for the analysis of the shells (methods run: r²SCAN) used 7.2 vCPU-minutes.", "Of these, the runs added for the analysis of the band edges (methods run: r²SCAN) used 6.9 vCPU-minutes.", "A calculation may also rest on runs that weren't added for it."]}}